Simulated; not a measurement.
{"formula": "Ba5Zn5Ga2", "space_group": "C2/m", "property": "orbital make-up of the electronic states", "method": {"name": "r²SCAN, with Löwdin's projections of the states", "program": "our DFT code", "known_error": "In our tests on 61 crystals, our DFT code and VASP agreed within 0.05 eV on a centre and 1 point on a share nine times in ten, but another choice of orbitals often changes a share by 10 to 60% of itself, and typically moves a centre by 0.1 eV, or by 0.3 for an early metal's d and 0.7 for a metal's p."}, "notes": ["Our DFT code projects the states on free atoms' orbitals, made orthogonal by Löwdin's method, and our own script averages over energy, so counts and shares are approximate.", "A shell's centre is the mean energy of the middle 80% of its filled states, over all its element's atoms, and its marks are the means around their 10% and 90% points. Its count includes its share of the bonds, so a formally empty shell has one too.", "In our tests against measurement (in arXiv:1505.05245 and arXiv:2007.11150), r²SCAN put the d states of Zn and Cd 1.6 to 3.2 eV too high.", "Energies are from the Fermi level, and states are counted down to −17 eV. A shell may have gaps between its marks, so its centre is a mean and needn't be a level. Weight in a distant band can pull a mark far out, and the centre too.", "Densities of states are of both spins, and are converged to about 5%, except beside narrow peaks and in dips. Those at the Fermi level are averaged over about 0.1 eV, so beside a steep edge they take in its tail.", "The rest of the states lies in shells that aren't named, such as most elements' outer s, or in no orbital, as between the atoms. Most metals' empty p shells aren't projected on, so their neighbours' counts and shares take in part of that weight.", "The empty d shell of Ba is projected on for the shares, and not for the counts.", "The d shell of Ba is wide enough to take in part of the neighbours' states, so its weight at the Fermi level can be too high.", "These states are calculated without spin–orbit coupling, which would split Ba 5p."], "caution": "The crystal's structure or ground state is in some doubt; see the notes after the results.", "values": {"filled_shells": {"Ba 5p": {"electrons_per_atom": 6.0, "centre_eV": -14.11, "lower_mark_eV": -14.5, "upper_mark_eV": -13.8}, "Zn 3d": {"electrons_per_atom": 10.0, "centre_eV": -7.33, "lower_mark_eV": -7.5, "upper_mark_eV": -7.2}, "Ga 4s": {"electrons_per_atom": 1.7, "centre_eV": -5.87, "lower_mark_eV": -7.8, "upper_mark_eV": -2.3}, "Ga 4p": {"electrons_per_atom": 3.6, "centre_eV": -1.56, "lower_mark_eV": -5.5, "upper_mark_eV": -0.2}}, "states_at_the_fermi_level_per_eV_per_atom": 0.66, "mean_states_per_eV_per_atom_in_ranges_from_the_fermi_level": {"−1.5 to 0 eV": 0.64, "−0.3 to 0 eV": 0.75, "0 to 0.3 eV": 0.74, "0 to 1.5 eV": 0.78}, "shares_at_the_fermi_level_percent": {"Ba 5d": 50, "Ga 4p": 22, "Ga 4s": 1, "the rest": 27}, "states_at_the_fermi_level_per_eV_per_atom_of_its_element": {"Ba 5d": 0.79, "Zn 3d": 0.006, "Ga 4s": 0.028, "Ga 4p": 0.87}}, "structure": {"cell": {"a": 17.428, "b": 4.5, "c": 13.173, "beta": 129.71}, "sites": [["Ba", "2a", 0, 0, 0], ["Ba", "4i", 0.3171, 0, 0.4266], ["Ba", "4i", 0.3858, 0, 0.197], ["Zn", "2c", 0, 0, 0.5], ["Zn", "4i", 0.0785, 0, 0.3121], ["Zn", "4i", 0.2939, 0, 0.8344], ["Ga", "4i", 0.3906, 0, 0.7388]], "relaxed_in": "r²SCAN", "starting_structure": "a calculated one from the Alexandria database"}, "ground_state": {"method": "r²SCAN", "program": "our DFT code", "energy_above_hull_meV_per_atom": 83, "magnetic_order": "ferromagnetic", "kind_of_order_is_decided_in_this_method": false}, "notes_on_the_results": {"notes": ["Within 1.5 eV of the Fermi level the density of states, per eV and atom and averaged over about 0.1 eV, is highest (0.91) at +0.85 eV. Within 1.5 eV of the Fermi level it is lowest (0.22) at the lower end of that range.", "The remaining notes are on the crystal's structure and ground state.", "The magnetic order is undecided, since no order with opposed spins was tried. DFT often gives a metal weak moments that the real one lacks, so this one's may not be real."]}, "run_times": {"this_property": ["Our DFT code, r²SCAN single point with density of states, 2 runs (12 atoms, 8×8×8 k-mesh, 16×16×16 k-mesh for the density of states, spin-polarised): 9.6 to 9.9 min each on 16 vCPUs (AMD EPYC).", "Our DFT code, r²SCAN single point with density of states, 2 runs (12 atoms, 13×13×13 k-mesh, 16×16×16 k-mesh for the density of states, spin-polarised): 8.4 to 11 min each on 32 vCPUs.", "Together these used 16 vCPU-hours.", "Of these, the runs added for the analysis of the shells (methods run: r²SCAN) used 7.1 vCPU-hours.", "Of these, the runs added for the analysis of the Fermi level (methods run: r²SCAN) used 8.6 vCPU-hours.", "A calculation may also rest on runs that weren't added for it."]}}